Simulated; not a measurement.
{"formula": "Rb3CaPb2F9", "space_group": "P-3m1", "property": "orbital make-up of the electronic states", "method": {"name": "r²SCAN, with Löwdin's projections of the states", "program": "our DFT code", "known_error": "In our tests on 61 crystals, our DFT code and VASP agreed within 0.05 eV on a centre and 1 point on a share nine times in ten, but another choice of orbitals often changes a share by 10 to 60% of itself, and typically moves a centre by 0.1 eV, or by 0.3 for an early metal's d and 0.7 for a metal's p."}, "notes": ["Our DFT code projects the states on free atoms' orbitals, made orthogonal by Löwdin's method, and our own script averages over energy, so counts and shares are approximate.", "A shell's centre is the mean energy of the middle 80% of its filled states, over all its element's atoms, and its marks are the means around their 10% and 90% points. Its count includes its share of the bonds, so a formally empty shell has one too.", "What a shell has below the lowest energy that is counted, as in the 2s bands of N, O and F, is left out, so its count can be short.", "Energies are from the valence-band top, and states are counted down to −12 eV, or −17 for Rb 4p and Pb 6s. A shell may have gaps between its marks, so its centre is a mean and needn't be a level. Weight in a distant band can pull a mark far out, and the centre too.", "The shares of the highest filled and the lowest empty state are means over any states that are degenerate with them. Those within 0.3 eV can differ, since a flatter band nearby can outweigh that state.", "The rest of the states lies in shells that aren't named, such as most elements' outer s, or in no orbital, as between the atoms. At the lowest empty state it is so large that the named shells are a poor description. Most metals' empty p shells aren't projected on, so their neighbours' counts and shares take in part of that weight.", "The empty d shell of Ca is projected on for the shares, and not for the counts.", "The d shell of Ca is wide enough to take in part of the neighbours' states, so its weight in the filled states can be too high.", "These states are calculated without spin–orbit coupling, which would split Pb 6p and Rb 4p.", "The remaining notes are on the crystal's structure and ground state.", "Without spin–orbit coupling, the gap in r²SCAN of a halide of Tl or Pb is typically about 10% too narrow.", "With spin–orbit coupling a gap in r²SCAN is usually too narrow, so it needn't be nearer the real one than the gap without."], "values": {"filled_shells": {"Rb 4p": {"electrons_per_atom": 6.0, "centre_eV": -10.21, "lower_mark_eV": -10.3, "upper_mark_eV": -10.1}, "Pb 6s": {"electrons_per_atom": 1.9, "centre_eV": -5.0, "lower_mark_eV": -7.7, "upper_mark_eV": -0.5}, "Pb 6p": {"electrons_per_atom": 0.7, "centre_eV": -4.21, "lower_mark_eV": -5.6, "upper_mark_eV": -2.9}, "F 2p": {"electrons_per_atom": 5.7, "centre_eV": -3.35, "lower_mark_eV": -4.4, "upper_mark_eV": -2.7}}, "shares_within_0.3_eV_of_the_valence_band_top_percent": {"F 2p": 56, "Pb 6s": 37, "Pb 6p": 2, "Ca 3d": 1, "the rest": 4}, "shares_within_0.3_eV_of_the_conduction_band_bottom_percent": {"Pb 6p": 57, "F 2p": 8, "Pb 6s": 1, "Ca 3d": 1, "the rest": 33}, "shares_of_the_highest_filled_state_percent": {"F 2p": 57, "Pb 6s": 38, "Pb 6p": 2, "the rest": 2}, "shares_of_the_lowest_empty_state_percent": {"Pb 6p": 54, "F 2p": 2, "Pb 6s": 2, "the rest": 42}}, "structure": {"cell": {"a": 6.623, "c": 8.091}, "sites": [["Rb", "1a", 0, 0, 0], ["Rb", "2d", "1/3", "2/3", 0.3302], ["Ca", "1b", 0, 0, 0.5], ["Pb", "2d", "1/3", "2/3", 0.8217], ["F", "3e", 0.5, 0, 0], ["F", "6i", 0.158, 0.842, 0.6589]], "relaxed_in": "r²SCAN", "starting_structure": "a calculated one from the Alexandria database"}, "ground_state": {"method": "r²SCAN", "program": "our DFT code", "energy_above_hull_meV_per_atom": 48, "magnetic_order": "none"}, "notes_on_the_results": {"notes": ["The highest energy at which Rb 4p holds most of the states is −10.10 eV, and the next band begins 2.15 eV above that."]}, "run_times": {"this_property": ["Our DFT code, r²SCAN single point with density of states, 2 runs (15 atoms, 75 k-points, 700-point k-mesh for the density of states): 16 to 22 s each on 16 vCPUs (Intel Xeon).", "Of these, the runs added for the analysis of the shells (methods run: r²SCAN) used 4.3 vCPU-minutes.", "Of these, the runs added for the analysis of the band edges (methods run: r²SCAN) used 5.9 vCPU-minutes.", "A calculation may also rest on runs that weren't added for it."]}}